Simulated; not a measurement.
{"material": "Si₀.₉₃₇₅Ge₀.₀₆₂₅/Si₀.₈₁₂₅Ge₀.₁₈₇₅ on Si₀.₇₅Ge₀.₂₅(001)", "family": "junctions of silicon, germanium and tin", "design": {"substrate": "Si0.75Ge0.25", "face": "001", "first": "Si0.9375Ge0.0625", "second": "Si0.8125Ge0.1875"}, "junction": "Si₀.₉₃₇₅Ge₀.₀₆₂₅/Si₀.₈₁₂₅Ge₀.₁₈₇₅ on Si₀.₇₅Ge₀.₂₅(001)", "substrate": "Si0.75Ge0.25", "face": "001", "method": "VASP. Each layer is strained to the substrate's lattice and relaxed in r²SCAN+rVV10. Its band edges are HSE06's, plus the shift that spin–orbit coupling gives the valence edge in r²SCAN. A superlattice of the two, relaxed in r²SCAN, lines them up. An alloy's conduction edge is the centre of its lowest unfolded valley. Its valence edge comes from the centre of its cell's three top levels, split again by the standard three-band formula, with its parents' calculated splitting under this strain and the cell's own strength of spin–orbit coupling.", "check_against_measurements": {"summary": "Against 19 measured junctions on (001), the barrier for holes missed by 0.10 eV on average, which passed narrowly. Most were measured by only one laboratory each, 17 have pure silicon as one side, and only three differ in tin, by up to 10%. The four barriers for electrons all join silicon to alloys with at most 35% germanium, so those in germanium-rich or tin alloys are unchecked, as are junctions of germanium with its tin alloys, the (110) face and the gaps.", "properties": {"barrier for holes": {"bar": "met", "least_change_taken_as_resolved": "0.2 eV"}, "barrier for electrons": {"bar": "missed, with only four measured junctions against the six needed, though those were 0.05 eV off on average", "least_change_taken_as_resolved": "0.2 eV"}}}, "limits": "The atoms are at rest and the interfaces abrupt. Each layer is taken as coherent and uniform, whether or not it could be grown so. This method's gaps are mostly too small, by up to about 0.3 eV in cubic III–V compounds, 0.5 in cubic II–VI ones and 0.9 in ZnO, so it can close a narrow gap that is really open. Against the centre of the top levels in cells of 256 atoms, in r²SCAN without spin–orbit coupling, an alloy's valence edge was mostly within 0.04 eV, but up to 0.12 too low in alloys of very unlike anions, whose highest, partly localised level lay up to 0.18 above it. The small cell also mixes the valleys, so the conduction edge can lie 0.3 eV above the cell's lowest level, and is then uncertain by about 0.1.", "definition": "A barrier is the step in energy that a carrier meets in passing from the first layer into the second, as the mean of the superlattice's two interfaces. For electrons it is the second layer's conduction edge less the first's, and for holes the first layer's valence edge less the second's.", "barriers_eV": {"HSE06": {"electrons": 0.098, "holes": -0.052}, "HSE06 with spin–orbit coupling": {"electrons": 0.098, "holes": -0.069}}, "alignment_as_calculated": "of type II, with electrons in the first layer and holes in the second, whose edges lie 0.91 eV apart, though its smaller barrier is near enough to zero for the method's error to change the type", "first_layer": {"material": "Si0.9375Ge0.0625", "cell": "one special quasirandom structure of 32 atoms", "unstrained_a_by_Vegards_law_A": 5.445, "mean_strain_in_plane_percent": 0.75, "strain_along_growth_axis_percent": -0.63, "mean_tensile_stress_in_plane_GPa": 1.4, "mean_bond_lengths_A": {"Si–Ge": 2.394, "Si–Si": 2.361}, "band_gap_eV": {"HSE06": 0.985, "HSE06 with spin–orbit coupling": 0.978}, "HSE06_valleys_above_conduction_edge_eV": {"Δ": [0.13, 0.13, 0.0], "X": [0.26, 0.26, 0.12], "L": [1.04, 1.04, 1.04, 1.04], "Γ": [2.2]}, "splitting_of_top_two_valence_bands_from_its_parents_under_this_strain_eV": 0.081, "small_cells_own_highest_level_above_the_valence_edge_eV": 0.003, "structure_before_relaxing": {"cell_A": [[7.758, 0.0, 0.0], [0.0, 7.758, 0.0], [0.0, 0.0, 10.813]], "symbols": ["Si", "Si", "Si", "Si", "Si", "Si", "Si", "Si", "Si", "Si", "Si", "Si", "Si", "Si", "Si", "Si", "Si", "Si", "Si", "Si", "Si", "Ge", "Si", "Si", "Si", "Si", "Si", "Si", "Si", "Si", "Si", "Ge"], "positions_A": [[0.0, 0.0, 0.676], [1.94, 0.0, 2.028], [1.94, 1.94, 3.379], [0.0, 1.94, 4.731], [0.0, 0.0, 6.083], [1.94, 0.0, 7.434], [1.94, 1.94, 8.786], [0.0, 1.94, 10.138], [0.0, 3.879, 0.676], [1.94, 3.879, 2.028], [1.94, 5.819, 3.379], [0.0, 5.819, 4.731], [0.0, 3.879, 6.083], [1.94, 3.879, 7.434], [1.94, 5.819, 8.786], [0.0, 5.819, 10.138], [3.879, 0.0, 0.676], [5.819, 0.0, 2.028], [5.819, 1.94, 3.379], [3.879, 1.94, 4.731], [3.879, 0.0, 6.083], [5.819, 0.0, 7.434], [5.819, 1.94, 8.786], [3.879, 1.94, 10.138], [3.879, 3.879, 0.676], [5.819, 3.879, 2.028], [5.819, 5.819, 3.379], [3.879, 5.819, 4.731], [3.879, 3.879, 6.083], [5.819, 3.879, 7.434], [5.819, 5.819, 8.786], [3.879, 5.819, 10.138]]}, "structure_after_relaxing": {"cell_A": [[7.758, 0.0, 0.0], [0.0, 7.758, 0.0], [0.0, 0.0, 10.821]], "symbols": ["Si", "Si", "Si", "Si", "Si", "Si", "Si", "Si", "Si", "Si", "Si", "Si", "Si", "Si", "Si", "Si", "Si", "Si", "Si", "Si", "Si", "Ge", "Si", "Si", "Si", "Si", "Si", "Si", "Si", "Si", "Si", "Ge"], "positions_A": [[-0.0, 0.001, 0.675], [1.936, 0.004, 2.033], [1.936, 1.943, 3.382], [0.004, 1.943, 4.73], [0.024, 0.003, 6.062], [1.936, 0.003, 7.434], [1.939, 1.94, 8.792], [0.003, 1.943, 10.15], [0.003, 3.878, 0.681], [1.936, 3.875, 2.034], [1.94, 5.815, 3.376], [0.004, 5.815, 4.729], [0.001, 3.876, 6.082], [1.936, 3.876, 7.435], [1.916, 5.818, 8.772], [0.004, 5.815, 10.149], [3.879, 0.024, 0.695], [5.822, 0.004, 2.034], [5.822, 1.939, 3.387], [3.875, 1.943, 4.73], [3.855, -0.0, 6.068], [5.822, 0.003, 7.435], [5.819, 1.963, 8.813], [3.876, 1.943, 10.15], [3.876, 3.855, 0.701], [5.822, 3.875, 2.035], [5.818, 5.819, 3.382], [3.875, 5.815, 4.73], [3.879, 3.879, 6.088], [5.823, 3.876, 7.436], [5.843, 5.795, 8.792], [3.876, 5.815, 10.15]]}}, "second_layer": {"material": "Si0.8125Ge0.1875", "cell": "one special quasirandom structure of 32 atoms", "unstrained_a_by_Vegards_law_A": 5.473, "mean_strain_in_plane_percent": 0.24, "strain_along_growth_axis_percent": -0.35, "mean_tensile_stress_in_plane_GPa": 0.6, "mean_bond_lengths_A": {"Ge–Ge": 2.434, "Si–Ge": 2.391, "Si–Si": 2.359}, "band_gap_eV": {"HSE06": 1.032, "HSE06 with spin–orbit coupling": 1.007}, "HSE06_valleys_above_conduction_edge_eV": {"Δ": [0.07, 0.07, 0.0], "X": [0.16, 0.16, 0.12], "L": [0.88, 0.87, 0.87, 0.88], "Γ": [2.14]}, "splitting_of_top_two_valence_bands_from_its_parents_under_this_strain_eV": 0.022, "small_cells_own_highest_level_above_the_valence_edge_eV": 0.002, "structure_before_relaxing": {"cell_A": [[7.758, 0.0, 0.0], [0.0, 7.758, 0.0], [0.0, 0.0, 10.922]], "symbols": ["Si", "Si", "Si", "Si", "Si", "Si", "Ge", "Si", "Si", "Ge", "Si", "Si", "Si", "Si", "Si", "Si", "Si", "Ge", "Ge", "Si", "Si", "Si", "Si", "Ge", "Si", "Si", "Si", "Si", "Si", "Si", "Si", "Ge"], "positions_A": [[0.0, 0.0, 0.683], [1.94, 0.0, 2.048], [1.94, 1.94, 3.413], [0.0, 1.94, 4.778], [0.0, 0.0, 6.143], [1.94, 0.0, 7.509], [1.94, 1.94, 8.874], [0.0, 1.94, 10.239], [0.0, 3.879, 0.683], [1.94, 3.879, 2.048], [1.94, 5.819, 3.413], [0.0, 5.819, 4.778], [0.0, 3.879, 6.143], [1.94, 3.879, 7.509], [1.94, 5.819, 8.874], [0.0, 5.819, 10.239], [3.879, 0.0, 0.683], [5.819, 0.0, 2.048], [5.819, 1.94, 3.413], [3.879, 1.94, 4.778], [3.879, 0.0, 6.143], [5.819, 0.0, 7.509], [5.819, 1.94, 8.874], [3.879, 1.94, 10.239], [3.879, 3.879, 0.683], [5.819, 3.879, 2.048], [5.819, 5.819, 3.413], [3.879, 5.819, 4.778], [3.879, 3.879, 6.143], [5.819, 3.879, 7.509], [5.819, 5.819, 8.874], [3.879, 5.819, 10.239]]}, "structure_after_relaxing": {"cell_A": [[7.758, 0.0, 0.0], [0.0, 7.758, 0.0], [0.0, 0.0, 10.908]], "symbols": ["Si", "Si", "Si", "Si", "Si", "Si", "Ge", "Si", "Si", "Ge", "Si", "Si", "Si", "Si", "Si", "Si", "Si", "Ge", "Ge", "Si", "Si", "Si", "Si", "Ge", "Si", "Si", "Si", "Si", "Si", "Si", "Si", "Ge"], "positions_A": [[0.023, -0.006, 0.662], [1.932, -0.001, 2.056], [1.936, 1.916, 3.433], [0.024, 1.939, 4.801], [-0.003, -0.007, 6.13], [1.933, -0.028, 7.475], [1.914, 1.944, 8.838], [-0.024, 1.94, 10.235], [-0.023, 3.887, 0.662], [1.933, 3.879, 2.056], [1.936, 5.842, 3.432], [-0.003, 5.818, 4.776], [0.005, 3.885, 6.13], [1.933, 3.907, 7.475], [1.915, 5.815, 8.837], [0.003, 5.819, 10.209], [3.855, -0.007, 0.701], [5.825, -0.029, 2.039], [5.821, 1.964, 3.434], [3.855, 1.939, 4.803], [3.883, -0.008, 6.141], [5.827, -0.0, 7.49], [5.843, 1.936, 8.84], [3.905, 1.94, 10.239], [3.902, 3.888, 0.702], [5.825, 3.908, 2.041], [5.822, 5.796, 3.432], [3.882, 5.818, 4.777], [3.875, 3.886, 6.141], [5.827, 3.879, 7.49], [5.843, 5.823, 8.838], [3.875, 5.819, 10.209]]}}, "superlattice_before_relaxing": {"cell_A": [[7.758, 0.0, 0.0], [0.0, 7.758, 0.0], [0.0, 0.0, 32.593]], "symbols": ["Si", "Si", "Si", "Si", "Si", "Si", "Si", "Si", "Si", "Si", "Si", "Si", "Si", "Si", "Si", "Si", "Si", "Si", "Si", "Si", "Si", "Ge", "Si", "Si", "Si", "Si", "Si", "Si", "Si", "Si", "Si", "Ge", "Si", "Si", "Si", "Si", "Si", "Si", "Si", "Si", "Si", "Si", "Si", "Si", "Si", "Si", "Si", "Si", "Si", "Si", "Si", "Si", "Si", "Si", "Ge", "Si", "Si", "Ge", "Si", "Si", "Si", "Si", "Si", "Si", "Si", "Ge", "Ge", "Si", "Si", "Si", "Si", "Ge", "Si", "Si", "Si", "Si", "Si", "Si", "Si", "Ge", "Si", "Si", "Si", "Si", "Si", "Ge", "Si", "Si", "Si", "Ge", "Ge", "Si", "Si", "Si", "Si", "Si"], "positions_A": [[7.758, 0.001, 0.675], [1.936, 0.004, 2.033], [1.936, 1.943, 3.382], [0.004, 1.943, 4.73], [0.024, 0.003, 6.062], [1.936, 0.003, 7.434], [1.939, 1.94, 8.792], [0.003, 1.943, 10.15], [0.003, 3.878, 0.681], [1.936, 3.875, 2.034], [1.94, 5.815, 3.376], [0.004, 5.815, 4.729], [0.001, 3.876, 6.082], [1.936, 3.876, 7.435], [1.916, 5.818, 8.772], [0.004, 5.815, 10.149], [3.879, 0.024, 0.695], [5.822, 0.004, 2.034], [5.822, 1.939, 3.387], [3.875, 1.943, 4.73], [3.855, 7.758, 6.068], [5.822, 0.003, 7.435], [5.819, 1.963, 8.813], [3.876, 1.943, 10.15], [3.876, 3.855, 0.701], [5.822, 3.875, 2.035], [5.818, 5.819, 3.382], [3.875, 5.815, 4.73], [3.879, 3.879, 6.088], [5.823, 3.876, 7.436], [5.843, 5.795, 8.792], [3.876, 5.815, 10.15], [7.758, 0.001, 11.496], [1.936, 0.004, 12.854], [1.936, 1.943, 14.203], [0.004, 1.943, 15.551], [0.003, 3.878, 11.502], [1.936, 3.875, 12.855], [1.94, 5.815, 14.197], [0.004, 5.815, 15.55], [3.879, 0.024, 11.517], [5.822, 0.004, 12.855], [5.822, 1.939, 14.209], [3.875, 1.943, 15.552], [3.876, 3.855, 11.522], [5.822, 3.875, 12.856], [5.818, 5.819, 14.203], [3.875, 5.815, 15.551], [0.023, 7.752, 16.893], [1.932, 7.758, 18.288], [1.936, 1.916, 19.665], [0.024, 1.939, 21.033], [7.755, 7.751, 22.362], [1.933, 7.731, 23.707], [1.914, 1.944, 25.07], [7.734, 1.94, 26.467], [7.735, 3.887, 16.894], [1.933, 3.879, 18.288], [1.936, 5.842, 19.664], [7.756, 5.818, 21.007], [0.005, 3.885, 22.362], [1.933, 3.907, 23.706], [1.915, 5.815, 25.069], [0.003, 5.819, 26.441], [3.855, 7.751, 16.933], [5.825, 7.729, 18.271], [5.821, 1.964, 19.666], [3.855, 1.939, 21.034], [3.883, 7.751, 22.373], [5.827, 7.758, 23.722], [5.843, 1.936, 25.071], [3.905, 1.94, 26.47], [3.902, 3.888, 16.933], [5.825, 3.908, 18.272], [5.822, 5.796, 19.664], [3.882, 5.818, 21.009], [3.875, 3.886, 22.373], [5.827, 3.879, 23.721], [5.843, 5.823, 25.07], [3.875, 5.819, 26.441], [0.023, 7.752, 27.801], [1.932, 7.758, 29.195], [1.936, 1.916, 30.573], [0.024, 1.939, 31.94], [7.735, 3.887, 27.801], [1.933, 3.879, 29.196], [1.936, 5.842, 30.571], [7.756, 5.818, 31.915], [3.855, 7.751, 27.841], [5.825, 7.729, 29.179], [5.821, 1.964, 30.573], [3.855, 1.939, 31.942], [3.902, 3.888, 27.841], [5.825, 3.908, 29.18], [5.822, 5.796, 30.572], [3.882, 5.818, 31.916]]}, "superlattice_after_relaxing": {"cell_A": [[7.758, 0.0, 0.0], [0.0, 7.758, 0.0], [0.0, 0.0, 32.593]], "symbols": ["Si", "Si", "Si", "Si", "Si", "Si", "Si", "Si", "Si", "Si", "Si", "Si", "Si", "Si", "Si", "Si", "Si", "Si", "Si", "Si", "Si", "Ge", "Si", "Si", "Si", "Si", "Si", "Si", "Si", "Si", "Si", "Ge", "Si", "Si", "Si", "Si", "Si", "Si", "Si", "Si", "Si", "Si", "Si", "Si", "Si", "Si", "Si", "Si", "Si", "Si", "Si", "Si", "Si", "Si", "Ge", "Si", "Si", "Ge", "Si", "Si", "Si", "Si", "Si", "Si", "Si", "Ge", "Ge", "Si", "Si", "Si", "Si", "Ge", "Si", "Si", "Si", "Si", "Si", "Si", "Si", "Ge", "Si", "Si", "Si", "Si", "Si", "Ge", "Si", "Si", "Si", "Ge", "Ge", "Si", "Si", "Si", "Si", "Si"], "positions_A": [[7.758, -0.004, 0.691], [1.942, -0.006, 2.036], [1.94, 1.943, 3.375], [0.004, 1.944, 4.722], [0.023, 0.005, 6.06], [1.935, 0.004, 7.434], [1.938, 1.941, 8.794], [0.004, 1.944, 10.153], [0.008, 3.882, 0.688], [1.942, 3.884, 2.035], [1.941, 5.815, 3.385], [0.002, 5.815, 4.73], [0.0, 3.874, 6.082], [1.935, 3.876, 7.436], [1.915, 5.818, 8.774], [0.004, 5.815, 10.153], [3.88, -0.003, 0.684], [5.816, -0.0, 2.036], [5.818, 1.941, 3.382], [3.875, 1.944, 4.731], [3.856, 7.759, 6.069], [5.823, 0.004, 7.437], [5.819, 1.964, 8.816], [3.875, 1.944, 10.154], [3.871, 3.881, 0.68], [5.816, 3.879, 2.027], [5.817, 5.817, 3.383], [3.877, 5.815, 4.734], [3.879, 3.878, 6.09], [5.823, 3.875, 7.438], [5.843, 5.795, 8.796], [3.875, 5.815, 10.155], [7.759, 0.002, 11.5], [1.935, 0.007, 12.861], [1.935, 1.943, 14.219], [-0.0, 1.94, 15.569], [0.003, 3.878, 11.508], [1.935, 3.873, 12.863], [1.94, 5.816, 14.2], [0.005, 5.82, 15.551], [3.878, 0.026, 11.522], [5.823, 0.005, 12.856], [5.823, 1.934, 14.216], [3.879, 1.94, 15.56], [3.876, 3.854, 11.53], [5.823, 3.875, 12.866], [5.818, 5.825, 14.206], [3.874, 5.82, 15.55], [0.029, 7.753, 16.904], [1.942, 7.757, 18.285], [1.941, 1.916, 19.662], [0.025, 1.939, 21.026], [7.755, 7.75, 22.355], [1.932, 7.73, 23.702], [1.914, 1.943, 25.067], [7.733, 1.94, 26.466], [7.74, 3.886, 16.903], [1.943, 3.88, 18.285], [1.942, 5.842, 19.662], [7.754, 5.818, 20.997], [0.004, 3.886, 22.355], [1.932, 3.908, 23.701], [1.914, 5.815, 25.066], [0.003, 5.819, 26.439], [3.85, 7.755, 16.899], [5.816, 7.733, 18.258], [5.817, 1.965, 19.661], [3.855, 1.939, 21.036], [3.884, 7.75, 22.371], [5.828, 7.758, 23.718], [5.845, 1.936, 25.068], [3.906, 1.94, 26.469], [3.898, 3.885, 16.898], [5.816, 3.903, 18.259], [5.817, 5.795, 19.652], [3.884, 5.818, 21.007], [3.877, 3.886, 22.371], [5.828, 3.879, 23.718], [5.844, 5.822, 25.067], [3.876, 5.819, 26.44], [0.023, 7.752, 27.799], [1.93, 7.757, 29.196], [1.933, 1.915, 30.574], [0.024, 1.938, 31.948], [7.734, 3.887, 27.8], [1.931, 3.88, 29.196], [1.934, 5.842, 30.574], [7.761, 5.819, 31.929], [3.855, 7.75, 27.843], [5.827, 7.726, 29.182], [5.824, 1.964, 30.575], [3.854, 1.938, 31.937], [3.903, 3.888, 27.843], [5.827, 3.91, 29.184], [5.824, 5.795, 30.584], [3.877, 5.819, 31.917]]}, "run_times": ["r²SCAN+rVV10 relaxation of a strained layer in VASP, 2 runs (32 atoms): 861 to 953 s each on 16 vCPUs (AMD EPYC).", "r²SCAN and HSE06 levels of a strained layer in VASP, 2 runs (32 atoms): 538 to 557 s each on 16 vCPUs (AMD EPYC).", "r²SCAN levels of a strained layer, without and with spin–orbit coupling, in VASP, 2 runs (32 atoms): 426 to 427 s each on 16 vCPUs (AMD EPYC).", "r²SCAN relaxation of the superlattice in VASP (96 atoms): 454 s on 60 vCPUs (AMD EPYC)."]}